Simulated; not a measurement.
{"formula": "In2Sn7", "space_group": "P-31m", "property": "Mössbauer parameters", "of": {"nucleus": "119Sn"}, "method": {"name": "r²SCAN", "program": "dft", "known_error": "In our tests its isomer shifts missed 27 measured ones by 0.12 mm/s on average, and its splittings were typically a quarter off, and too large for tin(II)."}, "notes": ["The parameters are for atoms at rest. Velocities are for the γ ray of 23.87 keV. The splitting has the sign of eQVzz, for the excited level's tabulated quadrupole moment Q of −132 mb (Stone, IAEA, INDC(NDS)-0833, 2021). A site's number counts its element's sites in the structure's order.", "The isomer shift is against CaSnO₃ or SnO₂, from the density at the nucleus by a straight line that is fitted to the measured shifts of 27 sites. How well it ranks similar crystals hasn't been tested.", "Spin–orbit coupling is left out, which can move the gradients at and beside In and Sn. In our tests it moved some heavy elements' by next to nothing, and Bi's in Bi₂Se₃ by over half.", "The remaining notes are on the crystal's structure and ground state.", "r²SCAN puts grey tin, the reference for Sn, about 0.1 eV per atom too far below white tin, the metal (against the real difference in Mehl et al., arXiv:2010.07168). So a metal's formation energy can be about 0.1 eV too high for each Sn atom, as our fit to measured intermetallics also finds, with a wide scatter. That changes its energy above the hull only where elemental Sn is a competing phase."], "caution": "Some of these results are doubtful; see the notes after them.", "structure": {"cell": {"a": 5.816, "c": 8.353}, "sites": [["In", "2c", "1/3", "2/3", 0], ["Sn", "1a", 0, 0, 0], ["Sn", "6k", 0.3314, 0, 0.3346]], "relaxed_in": "r²SCAN", "starting_structure": "a calculated one from the Alexandria database"}, "values": {"sites": {"Sn1": {"isomer_shift_mm_per_s": 2.96, "quadrupole_splitting_mm_per_s": -0.16, "Vzz_1e21_V_per_m2": 1.99, "asymmetry": 0, "Vzz_axis": "along c"}, "Sn2": {"isomer_shift_mm_per_s": 2.95, "quadrupole_splitting_mm_per_s": null}}, "mean_isomer_shift_mm_per_s": 2.95}, "ground_state": {"method": "r²SCAN", "program": "dft", "energy_above_hull_meV_per_atom": 184, "magnetic_order": "none"}, "notes_on_the_results": {"notes": ["At Sn2 the quadrupole splitting comes out as 0.04 mm/s in size. That isn't given as a value, since a coarser mesh of k-points changes it by 0.06 mm/s.", "By Löwdin's projections, Sn1's valence shell holds 1.65 s and 2.23 p electrons, of which the p orbital along the axis of Vzz holds 0.73 electrons, and the two across it 0.75 each on average. These counts move charge from anions to cations, so they compare only between sites with like neighbours, and to about 0.03 electron. In our tests an imbalance of under 0.2 electron followed the gradient poorly. In a few test crystals an s electron was worth about +3.6 mm/s of shift, and a p electron −0.4."]}, "run_times": {"this_property": ["r²SCAN single point with electric field gradients, 2 runs (9 atoms): 9 s (968 k-points) and 14 s (1,536 k-points) on 16 vCPUs (AMD EPYC).", "r²SCAN single point (9 atoms, 384 k-points): 24 s on 4 vCPUs (AMD EPYC).", "Together these used 7.7 vCPU-minutes."]}}